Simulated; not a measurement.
{"formula": "Na3LiNp2Se6", "space_group": "C2/m", "property": "Bader charges", "method": {"name": "r²SCAN+rVV10, with Bader's analysis of the density", "program": "our DFT code", "known_error": "In our tests on over 100 crystals, our DFT code's and VASP's mean charges of an element differed by 0.01 e in the median, and by about 0.3 e at most, in perchlorates, where our DFT code's match a calculation with all the electrons."}, "notes": ["A Bader charge is not an oxidation state: in a salt it's usually smaller, and in an alloy it also counts how the atoms share the space.", "Our own script averages the atoms' charges, and gives any maximum of the density on a bond between two like atoms of a non-metal or metalloid to those atoms.", "The values leave out spin–orbit coupling.", "The remaining notes are on the crystal's structure and ground state.", "A partly filled 5f shell has several states in r²SCAN, and a calculation can end in one that is up to 0.1 eV per atom above the lowest, with another gap and another ranking of the magnetic orders.", "The ground state's moments on neptunium are the spins alone, without the orbital moments that spin–orbit coupling brings. The real moments on neptunium, and their order, may be quite different, or they may vanish.", "r²SCAN puts the filled 5f levels of neptunium too high and the empty ones too low, so the real gap may be much wider than r²SCAN's.", "With spin–orbit coupling a gap in r²SCAN+rVV10 is usually too narrow, so it needn't be nearer the real one than the gap without.", "r²SCAN+rVV10 can choose the wrong magnetic order, or give one to a crystal that really has none."], "caution": "The crystal's structure or ground state is in some doubt; see the notes after the results.", "structure": {"cell": {"a": 7.13, "b": 12.342, "c": 7.208, "beta": 109.22}, "sites": [["Na", "2a", 0, 0, 0], ["Na", "4g", 0, 0.337, 0], ["Li", "2d", 0, 0.5, 0.5], ["Np", "4h", 0, 0.167, 0.5], ["Se", "4i", 0.2359, 0, 0.7309], ["Se", "8j", 0.2476, 0.3294, 0.7306]], "relaxed_in": "r²SCAN+rVV10", "starting_structure": "a calculated one from the Alexandria database"}, "values": {"mean_charges_e": {"Na": 0.86, "Li": 0.91, "Np": 1.92, "Se": -1.22}, "mean_basin_volumes_Å3": {"Na": 9.5, "Li": 4.2, "Np": 20.1, "Se": 37.8}}, "ground_state": {"method": "r²SCAN+rVV10", "program": "our DFT code", "energy_above_hull_meV_per_atom": 0, "magnetic_order": "antiferromagnetic"}, "notes_on_the_results": {"notes": ["The remaining notes are on the crystal's structure and ground state.", "The ground state's band edges weren't searched for again with spin–orbit coupling, so its gap with that may be too wide."]}, "run_times": {"this_property": ["Our DFT code, r²SCAN+rVV10 single point with Bader charges (24 atoms, 80 k-points, spin-polarised): 9.4 min on 16 vCPUs (AMD EPYC)."]}}